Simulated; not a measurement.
{"material": "amorphous Hf₆₁Zr₃₉ oxide", "family": "amorphous high-κ oxides", "design": {"base": "Zr", "second": "Hf", "second_percent": 61, "third": null, "third_percent": 0, "fourth": null, "fourth_percent": 0, "nitrogen": 0}, "nominal_atomic_percent": {"Hf": 20.33, "O": 66.67, "Zr": 13.0}, "method": "One cell of this glass, which learned potentials quenched from the melt and DFT then relaxed. One cell's values scatter about the glass's. Springs kept the hot anions from pairing. So fast a quench leaves more disorder than a real glass has, and the composition may really crystallise or unmix. VASP then calculated the cells in r²SCAN+rVV10 at one k-point, without spin. A cell counts as relaxed if no force is over 0.15 eV/Å. A learned potential proposes how the ions follow a strain or a field, and directions in which it slides are pinned. That can leave one cell's modulus a fifth too high. The moduli are Voigt's averages, an upper bound. Neighbours are counted within 1.32 times the cation's usual distance to its three nearest anions, and their means are over the cations. The mean bond length averages each kind of bond's median. The formation energy is from the elements' crystals and molecules, whose runs had their own cutoff and k-meshes, with no correction. The electrons' responses are plain r²SCAN's. The spectrum is of independent electrons on a finer mesh, with the empty bands raised by HSE06's shift. Tauc's line is fitted where α is 30,000 to 200,000 per cm, and no gap is given where it ends well below the cells' lowest transitions. The index is at 633 nm, from ε∞ in a finite field, with that spectrum's dispersion.", "check_against_measurements": {"summary": "Against measurements on dense films and bulk glasses of oxides and oxynitrides, this method's mean error, and its root-mean-square error in a change, were: density 1% low and 5% (45 cases); Young's modulus 18% low and 21% (29 cases); index 1% high and 3% (34 cases); dielectric constant κ 3% low and 37% (76 cases); Tauc gap 13% low and 23% (31 cases, and 1 with no value). Over amorphous materials of all sorts, they were 1% high and 2% for 50 bond lengths, and 1% high and 13% for 53 coordination numbers. No formation energy or thermal conductivity was compared.", "properties": {"density": {"bar": "met", "least_change_taken_as_resolved": "12%"}, "Young's modulus": {"bar": "missed, with an error in a change of 21% (23% among films), against a bar of 11% and 64% for predicting no change", "least_change_taken_as_resolved": "26%"}, "refractive index": {"bar": "missed, with an error in a change of 4.1% among films, against a bar of 3.5% and 19% for predicting no change", "least_change_taken_as_resolved": "7%"}, "dielectric constant κ": {"bar": "missed, with an error in a change of 37% (45% among films), against a bar of 15% and 90% for predicting no change", "least_change_taken_as_resolved": "57%"}, "Tauc gap": {"bar": "missed, with an error in a change of 23%, against a bar of 9% and 39% for predicting no change", "least_change_taken_as_resolved": "26%"}, "mean bond length": {"bar": "missed, with an error in a change of 2.7% among films, against a bar of 2% and 22% for predicting no change", "least_change_taken_as_resolved": "4%"}, "mean coordination number": {"bar": "missed, with an error in a change of 13% (15% among films), against a bar of 10% and 69% for predicting no change", "least_change_taken_as_resolved": "17%"}}}, "known_limit": "In the comparison with measurements, five of nine films with much La or Zr had a calculated κ of 1.6 to 1.8 times the measured one, though two of LaLuO₃ had a third too little. So a rise in κ that comes from adding either may not be real.", "atoms_in_the_cell": {"Hf": 20, "O": 66, "Zr": 13}, "density_g_per_cm3": 8.108, "youngs_modulus_gpa": 138.025, "mean_coordination": 6.515, "mean_bond_length_angstrom": 2.121, "formation_energy_ev_per_atom": -3.703, "static_dielectric_constant": 20.932, "refractive_index": 2.159, "tauc_gap_ev": 5.258, "bulk_modulus_gpa": 126.648, "shear_modulus_gpa": 52.347, "electronic_dielectric_constant": 4.514, "hse06_gap_between_levels_at_gamma_ev": 5.149, "failures": [], "structure_from_the_learned_potential": {"cubic_cell_side_angstrom": 10.614, "positions_angstrom": {"Hf": [[6.598, 2.283, 3.959], [8.02, 5.568, 2.463], [8.15, 9.122, 7.143], [9.626, 3.364, 0.506], [2.403, 4.882, 4.115], [2.441, 7.174, 7.758], [5.268, 6.891, 3.945], [1.963, 9.592, 10.277], [4.744, 4.491, 6.424], [7.196, 5.183, 9.686], [9.952, 7.014, 8.838], [9.735, 0.353, 1.986], [1.573, 9.763, 6.777], [4.063, 7.317, 0.881], [1.95, 1.893, 5.102], [4.749, 10.022, 5.888], [7.047, 9.536, 3.451], [2.444, 9.501, 3.031], [0.084, 3.836, 7.978], [5.042, 9.252, 8.963]], "O": [[6.18, 8.925, 7.269], [1.416, 0.368, 8.686], [9.278, 4.356, 6.68], [1.751, 6.525, 3.187], [10.112, 10.125, 7.203], [1.956, 3.18, 8.55], [4.069, 8.218, 2.743], [0.239, 2.535, 6.194], [3.529, 8.971, 7.366], [9.205, 7.487, 6.399], [5.784, 2.853, 5.788], [9.878, 6.521, 2.589], [6.754, 4.383, 7.782], [5.72, 8.623, 4.798], [3.355, 8.039, 9.585], [2.817, 5.802, 0.364], [3.421, 3.875, 2.625], [4.467, 3.154, 8.115], [5.061, 5.999, 2.074], [0.338, 1.953, 1.242], [2.309, 0.147, 1.343], [7.872, 6.725, 8.397], [3.067, 3.547, 5.628], [9.277, 3.861, 2.57], [3.452, 2.84, 0.22], [5.233, 4.888, 10.247], [5.154, 0.612, 7.688], [5.538, 2.073, 2.059], [6.673, 10.146, 9.836], [7.13, 7.357, 3.182], [0.966, 5.762, 8.282], [2.945, 0.872, 6.598], [8.827, 8.973, 9.119], [5.815, 0.464, 4.494], [0.023, 10.11, 0.175], [3.812, 5.931, 5.068], [8.307, 2.467, 5.039], [3.094, 9.504, 4.94], [0.997, 8.4, 8.608], [6.136, 5.843, 5.607], [1.2, 3.232, 3.646], [10.133, 1.258, 3.684], [8.681, 1.196, 0.382], [2.117, 8.21, 1.174], [7.716, 6.548, 0.597], [6.473, 4.23, 3.204], [8.659, 9.222, 1.987], [8.347, 9.793, 5.132], [8.065, 0.776, 7.472], [0.648, 5.299, 5.122], [6.437, 2.251, 9.751], [10.25, 7.299, 0.059], [2.779, 1.08, 3.489], [9.34, 4.841, 9.4], [7.743, 0.896, 2.748], [8.695, 5.548, 4.522], [0.586, 8.912, 3.462], [9.961, 2.395, 9.159], [5.688, 7.843, 10.334], [0.633, 4.491, 0.704], [7.619, 4.067, 0.748], [3.761, 0.005, 9.813], [1.398, 7.787, 6.113], [0.848, 0.174, 5.301], [6.193, 9.707, 1.611], [3.792, 5.681, 7.886]], "Zr": [[9.884, 0.354, 9.145], [6.516, 2.16, 7.796], [9.507, 0.82, 5.566], [7.597, 8.551, 0.35], [5.128, 3.987, 1.523], [0.884, 6.39, 1.303], [9.882, 3.788, 4.525], [3.301, 1.512, 8.495], [7.914, 5.76, 6.476], [3.272, 4.446, 9.524], [0.015, 7.171, 4.428], [6.665, 0.974, 0.735], [2.229, 2.215, 1.845]]}}, "structure_relaxed_by_dft": {"cubic_cell_side_angstrom": 10.598, "positions_angstrom": {"Hf": [[6.587, 2.278, 3.956], [8.008, 5.573, 2.466], [8.141, 9.125, 7.129], [9.606, 3.358, 0.507], [2.402, 4.876, 4.092], [2.45, 7.166, 7.727], [5.241, 6.892, 3.949], [1.958, 9.558, 10.259], [4.723, 4.493, 6.413], [7.181, 5.179, 9.669], [9.942, 6.992, 8.803], [9.736, 0.333, 2.014], [1.57, 9.754, 6.766], [4.074, 7.302, 0.878], [1.956, 1.889, 5.104], [4.733, 10.02, 5.889], [7.027, 9.523, 3.459], [2.441, 9.489, 3.03], [0.083, 3.825, 7.959], [5.047, 9.233, 8.948]], "O": [[6.175, 8.916, 7.253], [1.422, 0.367, 8.696], [9.266, 4.361, 6.668], [1.761, 6.541, 3.187], [10.1, 10.118, 7.205], [1.948, 3.175, 8.513], [4.077, 8.221, 2.729], [0.244, 2.538, 6.187], [3.529, 8.951, 7.35], [9.208, 7.476, 6.406], [5.759, 2.849, 5.774], [9.866, 6.518, 2.58], [6.74, 4.383, 7.764], [5.697, 8.614, 4.805], [3.35, 8.002, 9.563], [2.816, 5.788, 0.374], [3.414, 3.872, 2.594], [4.458, 3.152, 8.095], [5.055, 5.987, 2.083], [0.324, 1.944, 1.248], [2.287, 0.143, 1.337], [7.864, 6.706, 8.383], [3.066, 3.551, 5.602], [9.265, 3.865, 2.557], [3.425, 2.794, 0.166], [5.216, 4.889, 10.227], [5.138, 0.603, 7.694], [5.523, 2.065, 2.063], [6.683, 10.124, 9.814], [7.112, 7.351, 3.193], [0.977, 5.746, 8.261], [2.939, 0.876, 6.604], [8.821, 8.95, 9.096], [5.81, 0.462, 4.494], [0.022, 10.075, 0.191], [3.78, 5.947, 5.08], [8.28, 2.471, 5.051], [3.076, 9.493, 4.941], [1.002, 8.392, 8.58], [6.116, 5.82, 5.58], [1.208, 3.221, 3.639], [10.106, 1.302, 3.694], [8.678, 1.169, 0.388], [2.126, 8.193, 1.176], [7.707, 6.528, 0.605], [6.476, 4.224, 3.195], [8.642, 9.2, 1.994], [8.346, 9.773, 5.113], [8.034, 0.759, 7.434], [0.649, 5.286, 5.101], [6.423, 2.242, 9.726], [10.238, 7.291, 0.046], [2.782, 1.071, 3.485], [9.328, 4.829, 9.384], [7.733, 0.899, 2.745], [8.693, 5.557, 4.513], [0.562, 8.926, 3.431], [9.947, 2.387, 9.146], [5.698, 7.829, 10.323], [0.631, 4.485, 0.707], [7.592, 4.047, 0.737], [3.767, 10.571, 9.821], [1.385, 7.786, 6.087], [0.842, 0.18, 5.29], [6.188, 9.69, 1.609], [3.789, 5.67, 7.877]], "Zr": [[9.87, 0.349, 9.157], [6.501, 2.165, 7.767], [9.492, 0.829, 5.577], [7.616, 8.539, 0.348], [5.138, 3.984, 1.514], [0.885, 6.397, 1.305], [9.867, 3.766, 4.511], [3.303, 1.513, 8.532], [7.893, 5.753, 6.454], [3.247, 4.445, 9.503], [0.004, 7.162, 4.442], [6.657, 0.968, 0.737], [2.22, 2.204, 1.837]]}}, "run_times": ["melt and quench on the learned potential PET-MAD-S 1.6 (with VASP's single points, to correct its pressure), 6 runs (99 to 102 atoms): 3,705 to 11,512 s each on 4 vCPUs (AMD EPYC, Intel Xeon).", "r²SCAN+rVV10 relaxation in VASP, 6 runs (99 to 102 atoms): 249 to 1,099 s each on 16 vCPUs (AMD EPYC, Intel Xeon).", "r²SCAN response to a field in VASP, 4 runs (99 to 102 atoms): 1,179 to 2,347 s each on 16 vCPUs (AMD EPYC, Intel Xeon).", "r²SCAN+rVV10 force constants in VASP, 4 runs (99 to 102 atoms): 622 to 971 s each on 16 vCPUs (AMD EPYC, Intel Xeon).", "r²SCAN+rVV10 elastic constants in VASP, 6 runs (99 to 102 atoms): 743 to 1,573 s each on 16 vCPUs (AMD EPYC, Intel Xeon).", "HSE06 levels in VASP, 4 runs (99 to 102 atoms): 200 to 284 s each on 16 vCPUs (AMD EPYC).", "r²SCAN optical spectrum in VASP, 4 runs (99 to 102 atoms): 529 to 824 s each on 16 vCPUs (AMD EPYC, Intel Xeon)."]}